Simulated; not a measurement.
{"formula": "MgHfN2", "space_group": "R-3m", "property": "quasiparticle band gap", "method": {"name": "G₀W₀ from r²SCAN, without phonons or spin–orbit coupling, but for the values that name the coupling", "program": "dft", "known_error": "In our tests on nine chalcogenides, nitrides and silicides of early transition metals, G₀W₀ from r²SCAN missed the measured gap by 0.15 eV on average, and was usually too wide."}, "notes": ["For the gap with spin–orbit coupling, each band edge is moved as the coupling moves it in r²SCAN.", "The DFT code gives the quasiparticle levels, and our own scripts extrapolate them in plane waves and k-points and interpolate them onto a denser mesh of k-points.", "Coordinates of k are in the reciprocal axes of the conventional cell."], "values": {"band_gap_eV": 2.36, "gap_type": "indirect", "valence_top_at": "Γ", "conduction_bottom_at": "zone-boundary point k = (0, 0.5, 1)", "least_direct_gap_eV": 3.6, "least_direct_gap_at": "zone-boundary point k = (0, 0.5, 1)", "numerical_error_eV": 0.06, "quasiparticle_weight_at_valence_top": 0.77, "quasiparticle_weight_at_conduction_bottom": 0.81, "gap_between_the_same_states_in_r²SCAN_eV": 1.58, "gap_between_the_same_states_with_bare_exchange_eV": 8.7, "band_gap_with_spin_orbit_eV": 2.33, "least_direct_gap_with_spin_orbit_eV": 3.52}, "structure": {"cell": {"a": 3.182, "c": 15.351}, "sites": [["Mg", "3a", 0, 0, 0], ["Hf", "3b", 0, 0, 0.5], ["N", "6c", 0, 0, 0.2456]], "relaxed_in": "r²SCAN", "starting_structure": "a calculated one from the Alexandria database"}, "ground_state": {"method": "r²SCAN", "program": "dft", "energy_above_hull_meV_per_atom": 13, "band_gap_eV": 1.58, "band_gap_with_spin_orbit_eV": 1.55, "magnetic_order": "none"}, "notes_on_the_results": {"notes": ["On 256 k-points, with the screening and the empty bands cut off at 100 eV, G₀W₀'s gap is an unconverged 2.00 eV. Extrapolating the mesh, from 128 and 256 points, changes that by +0.01 eV. Extrapolating the basis, by runs with harder PAW files and cutoffs of up to 600 eV on a coarser mesh, changes it by +0.36 eV. The numerical error is about ±0.06 eV, mostly from the basis.", "The remaining notes are on the crystal's structure and ground state.", "The crystal lies 13 meV per atom above another structure of this formula, one built by analogy with a form of MgZrN₂, in space group I4_1/amd."]}, "run_times": {"this_property": ["G₀W₀@r²SCAN quasiparticle energies with their ground state, 5 runs (4 atoms): from 3 s (16 k-points, 125 bands, 100 eV screening cutoff) to 20 s (256 k-points, 125 bands, 100 eV screening cutoff) on 4 vCPUs (Intel Xeon), summing to 47 s.", "G₀W₀@r²SCAN quasiparticle energies with their ground state (4 atoms, 16 k-points, 1,520 bands, 600 eV screening cutoff): 27 s on 16 vCPUs (Intel Xeon).", "r²SCAN single point with band energies (4 atoms, 196 k-points, bands at 31 k-points): 3 s on 4 vCPUs (Intel Xeon).", "r²SCAN+SOC single point with band energies (4 atoms, 196 k-points, with a search for the band edges over many further k-points): 10 s on 4 vCPUs (Intel Xeon).", "Together these used 11 vCPU-minutes."]}}